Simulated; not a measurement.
{"formula": "CaYMg2", "space_group": "P4/mmm", "property": "Bader charges", "method": {"name": "r²SCAN, with Bader's analysis of the density", "program": "our DFT code", "known_error": "In our tests on over 100 crystals, our DFT code's and VASP's mean charges of an element differed by 0.01 e in the median, and by about 0.3 e at most, in perchlorates, where our DFT code's match a calculation with all the electrons."}, "notes": ["A Bader charge is not an oxidation state: in a salt it's usually smaller, and in an alloy it also counts how the atoms share the space.", "Our own script averages the atoms' charges, and gives any maximum of the density on a bond between two like atoms of a non-metal or metalloid to those atoms.", "Electrons between the atoms, as in an electride, count as an atom's unless the density has a maximum there."], "caution": "The crystal's structure or ground state is in some doubt; see the notes after the results.", "values": {"mean_charges_e": {"Ca": 1.21, "Y": 0.91, "Mg": -1.06}, "mean_basin_volumes_Å3": {"Ca": 18.0, "Y": 25.4, "Mg": 37.2}}, "structure": {"cell": {"a": 3.894, "c": 7.761}, "sites": [["Ca", "1a", 0, 0, 0], ["Y", "1b", 0, 0, 0.5], ["Mg", "2h", 0.5, 0.5, 0.2648]], "relaxed_in": "r²SCAN", "starting_structure": "a calculated one from the Alexandria database"}, "ground_state": {"method": "r²SCAN", "program": "our DFT code", "energy_above_hull_meV_per_atom": 13, "magnetic_order": "ferromagnetic", "kind_of_order_is_decided_in_this_method": false}, "notes_on_the_results": {"notes": ["The remaining notes are on the crystal's structure and ground state.", "The magnetic order is undecided, since the lowest states are too close to rank with confidence. DFT often gives a metal weak moments that the real one lacks, so this one's may not be real."]}, "run_times": {"this_property": ["Our DFT code, r²SCAN single point with Bader charges (4 atoms, 1,728 k-points, spin-polarised): 49 s on 4 vCPUs (AMD EPYC)."]}}